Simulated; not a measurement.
{"formula": "K4U3PuO12", "space_group": "C2/m", "property": "orbital make-up of the electronic states", "method": {"name": "r²SCAN+U (U = 1 eV on uranium and 1 eV on Pu), with Löwdin's projections of the states", "program": "dft", "known_error": "We haven't tested it with a U on an f shell, and without a U another choice of orbitals often changes a share by 10 to 60% of itself, and typically moves a centre by 0.1 eV, or by 0.3 for an early metal's d and 0.7 for a metal's p."}, "notes": ["The DFT code projects the states on free atoms' orbitals, made orthogonal by Löwdin's method, and our own script averages over energy, so counts and shares are approximate.", "A shell's centre is the mean energy of the middle 80% of its filled states, over all its element's atoms, and its marks are the means around their 10% and 90% points. Its count includes its share of the bonds, so a formally empty shell has one too.", "What a shell has below the lowest energy that is counted, as in the 2s bands of N, O and F, is left out, so its count can be short.", "Energies are from the valence-band top, and states are counted down to −12 eV, or −17 for K 3p. A shell may have gaps between its marks, so its centre is a mean and needn't be a level. Weight in a distant band can pull a mark far out, and the centre too.", "The U lowers the filled states of the shell that it acts on and raises the empty ones, so these figures depend on its size.", "In reality the 5f states of U and Pu are much changed by spin–orbit coupling and by correlation, which are left out, so their figures are only a rough guide.", "The shares of the highest filled and the lowest empty state are means over any states that are degenerate with them. Those within 0.3 eV can differ, since a flatter band nearby can outweigh that state.", "The rest of the states lies in shells that aren't named, such as most elements' outer s, or in no orbital, as between the atoms. Most metals' empty p shells aren't projected on, so their neighbours' counts and shares take in part of that weight.", "The d shells of U and Pu are wide enough to take in part of the neighbours' states, so their weight in the filled states can be too high.", "The remaining notes are on the crystal's structure and ground state.", "The ground state's moments on uranium and plutonium are the spins alone, without the orbital moments that spin–orbit coupling brings. The real moments on uranium and plutonium, and their order, may be quite different, or they may vanish.", "In our tests on UO₂, CeO₂ and CeF₃, the gap in r²SCAN+U was about 1 to 3 eV too narrow (against the measured gaps in Chen and Kaltsoyannis, J. Phys. Chem. C 126, 11426, 2022; Lukens et al., Chemical Science, 2023; and Itoh et al., Journal of Luminescence, 2009).", "With spin–orbit coupling a gap in r²SCAN+U is usually too narrow, so it needn't be nearer the real one than the gap without.", "r²SCAN+U can choose the wrong magnetic order, or give one to a crystal that really has none.", "With a U, an order of the f orbitals can distort a crystal far more than it really does."], "caution": "The crystal's structure or ground state is in some doubt; see the notes after the results.", "values": {"filled_shells": {"K 3p": {"electrons_per_atom": 6.0, "centre_eV": -12.97, "lower_mark_eV": -13.0, "upper_mark_eV": -12.9}, "U 6d": {"electrons_per_atom": 1.6, "centre_eV": -3.92, "lower_mark_eV": -4.8, "upper_mark_eV": -2.8}, "U 5f": {"electrons_per_atom": 2.5, "centre_eV": -2.02, "lower_mark_eV": -3.6, "upper_mark_eV": 0.0}, "Pu 6d": {"electrons_per_atom": 1.4, "centre_eV": -3.63, "lower_mark_eV": -4.7, "upper_mark_eV": -2.4}, "Pu 5f": {"electrons_per_atom": 4.8, "centre_eV": -1.58, "lower_mark_eV": -3.4, "upper_mark_eV": -0.5}, "O 2p": {"electrons_per_atom": 4.7, "centre_eV": -2.89, "lower_mark_eV": -4.4, "upper_mark_eV": -1.6}}, "shares_within_0.3_eV_of_the_valence_band_top_percent": {"U 5f": 100}, "shares_within_0.3_eV_of_the_conduction_band_bottom_percent": {"U 5f": 69, "Pu 5f": 28, "O 2p": 2, "the rest": 1}, "shares_of_the_highest_filled_state_percent": {"U 5f": 100}, "shares_of_the_lowest_empty_state_percent": {"U 5f": 99}}, "structure": {"cell": {"a": 8.623, "b": 12.175, "c": 7.458, "beta": 125.05}, "sites": [["K", "2a", 0, 0, 0], ["K", "2b", 0, 0.5, 0], ["K", "4f", 0.25, 0.25, 0.5], ["U", "2c", 0, 0, 0.5], ["U", "4e", 0.25, 0.25, 0], ["Pu", "2d", 0, 0.5, 0.5], ["O", "4g", 0, 0.2487, 0], ["O", "4i", 0.2337, 0, 0.4918], ["O", "8j", 0.1245, 0.1221, 0.7428], ["O", "8j", 0.1295, 0.3725, 0.7588]], "relaxed_in": "r²SCAN+U (U = 1 eV on uranium and 1 eV on Pu)", "starting_structure": "a calculated one from the Alexandria database"}, "ground_state": {"method": "r²SCAN+U", "program": "dft", "energy_above_hull_meV_per_atom": 26, "magnetic_order": "antiferromagnetic"}, "notes_on_the_results": {"notes": ["The highest energy at which K 3p holds most of the states is −12.84 eV, and the next band begins 7.50 eV above that.", "The remaining notes are on the crystal's structure and ground state.", "The crystal's structure is within 0.1 Å of space group I4/mmm.", "The crystal's relaxation began in space group Im-3m with 20 atoms in the primitive cell, and didn't keep that symmetry.", "The electrons with a U may settle in several states, and this is the lowest that a search found in this cell.", "The ground state's band edges weren't searched for again with spin–orbit coupling, so its gap with that may be too wide."]}, "run_times": {"this_property": ["r²SCAN+U single point with density of states (40 atoms, 3×3×3 k-mesh, 7×7×7 k-mesh for the density of states, spin-polarised): 3.9 min on 16 vCPUs (Intel Xeon)."]}}